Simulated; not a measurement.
{"formula": "NaLiSi2O5·2H2O", "space_group": "C2/c", "property": "relaxed structure and formation energy", "method": {"name": "r²SCAN", "program": "dft", "known_error": "On oxides and halides in our tests, it missed measured formation enthalpies by 0.07 eV per atom and volumes by 1% on average. Its competing phases and elements may have used any of our builds. Put on one zero, their energies agreed within 0.13 meV per atom in nine of ten, but about one magnetic run in fifty ended in another state."}, "notes": ["The hull is built from a list of measured and predicted phases of these elements, in the same method. Most of those were relaxed by a learned potential and then loosely by DFT, which in a few left the potential's cell as it was.", "The formation energy leaves out zero-point energy, which matters with so much hydrogen.", "A label such as H1 counts that element's sites, in the structure's order.", "Our list of phases has no other structure of this formula, so none was compared.", "The gap in r²SCAN is typically 20 to 30% too narrow, by our tests."], "values": {"formation_energy_eV_per_atom": -2.094, "energy_above_hull_meV_per_atom": 0, "cohesive_energy_eV_per_atom": 4.84, "band_gap_eV": 5.73, "gap_is_direct": true, "least_direct_gap_eV": 5.73, "density_g_per_cm3": 2.26, "volume_Å3_per_atom": 9.89, "magnetic_order": "none", "dimensions_of_bonding": 3, "is_polar": false, "nearest_neighbours_Å": {"H–O": 0.97, "Si–O": 1.59, "Li–O": 1.97, "Na–O": 2.32}, "neighbours": {"Na": "6 O (2 at 2.32, 2 at 2.48 and 2 at 2.51 Å) [NaO₆ octahedron, angles 69 to 107°]", "Li": "4 O (2 at 1.97 and 2 at 1.99 Å) [LiO₄ tetrahedron, angles 101 to 119°]", "H1 and H2": "1 O at 0.97 to 0.98 Å, facing 1 O at 1.89 to 1.93 Å (O–H···O 169 to 178°)", "Si": "4 O (1 at 1.59, 1 at 1.61 and 2 at 1.65 Å) [SiO₄ tetrahedron, angles 105 to 115°]", "O1": "2 Si at 1.61 Å (180° apart)", "O2": "1 Si at 1.59 Å, 2 Li at 1.97 and 1.99 Å and 1 Na at 2.48 Å", "O3": "2 H at 0.97 and 0.98 Å (106° apart) and 2 Na at 2.32 and 2.51 Å (Na–O–Na 91°)", "O4": "2 Si at 1.65 Å (131° apart)"}, "shortest_distances_of_other_pairs_Å": {"Li–Li": 2.52, "Si–Si": 2.99, "Na–Li": 3.03, "Li–Si": 3.04, "Na–Na": 3.44, "Na–Si": 3.63}, "lowest_mixture_of_other_formulas": [{"formula": "NaSi2O4(OH)·H2O", "space_group": "Fdd2", "share_of_atoms": 0.533, "formation_energy_eV_per_atom": -2.179, "structure_is_from": "the Materials Project"}, {"formula": "Na2SiO2(OH)2·5H2O", "space_group": "P2_1", "share_of_atoms": 0.267, "formation_energy_eV_per_atom": -1.432, "structure_is_from": "the Materials Project"}, {"formula": "Li2SiO3", "space_group": "Cmc2_1", "share_of_atoms": 0.2, "formation_energy_eV_per_atom": -2.734, "structure_is_from": "the Materials Project"}], "energy_above_that_mixture_meV_per_atom": -3}, "measured": ["Measured at an unlisted temperature: a = 14.383 Å, b = 8.334 Å, c = 5.061 Å and β = 96.60° (Grice, The Canadian Mineralogist 29, 363, 1991; COD 9004238). The relaxed volume is 1.6% smaller. In the measured cell, the relaxed fractional coordinates put every atom but H within 0.09 Å of its measured place, and every H within 0.23 Å. A measured place of H is often rough, above all where it was found with X-rays, which hardly see H and put it too near the atom that it is bonded to.", "Measured: density 2.24 g/cm³ (silinaite).", "Measured: volume 10.04 Å³/atom (diffraction)."], "structure": {"cell": {"a": 14.35, "b": 8.283, "c": 5.031, "beta": 97.24}, "sites": [["Na", "4e", 0, 0.6416, 0.25], ["Li", "4e", 0, 0.0079, 0.25], ["H", "8f", 0.0847, 0.3051, 0.2692], ["H", "8f", 0.1566, 0.3967, 0.4733], ["Si", "8f", 0.1862, 0.0977, 0.0606], ["O", "4c", 0.25, 0.25, 0], ["O", "8f", 0.0761, 0.1299, 0.0131], ["O", "8f", 0.0905, 0.3916, 0.4021], ["O", "8f", 0.2199, 0.0498, 0.3754]], "relaxed_in": "r²SCAN", "before_relaxation": {"source": "a measured one from the Crystallography Open Database", "space_group": "C2/c", "cell": {"a": 14.383, "b": 8.334, "c": 5.061, "beta": 96.6}, "sites": [["Na", "4e", 0, 0.6465, 0.25], ["Li", "4e", 0, 0.0105, 0.25], ["H", "8f", 0.086, 0.309, 0.281], ["H", "8f", 0.141, 0.395, 0.459], ["Si", "8f", 0.1866, 0.0974, 0.0525], ["O", "4c", 0.25, 0.25, 0], ["O", "8f", 0.0769, 0.1289, 0.0096], ["O", "8f", 0.0906, 0.3917, 0.4067], ["O", "8f", 0.2203, 0.0447, 0.361]]}}, "notes_on_the_results": {"notes": ["DFT reaches this structure both by itself and after a learned potential has taken the relaxation's first steps. No distortion of lower symmetry was looked for, except any that an order of spins or orbitals brings, so the crystal may be unstable against one.", "Through its 6 O, Na shares edges with 2 Na and 1 Li, and corners with 2 Li and 2 Si. Through its 4 O, Li shares edges with 1 Na and 2 Li, and corners with 2 Na and 4 Si. Through its 4 O, Si shares corners with 1 Na, 2 Li and 3 Si (Si–O–Si 131 to 180°).", "The formation energy is relative to bcc Na, bcc Li, H₂ molecules, diamond Si and O₂ molecules.", "The relaxed crystal is itself among the listed phases, one from the Materials Project, and the Materials Project or the COD lists a sample in its space group.", "No moments survive from a start with parallel spins.", "The band gap is direct, at Γ."]}, "run_times": {"relaxation_and_ground_state": ["The learned potential PET-MAD, first guess at the structure, which DFT may not use (30 atoms): 17 s on 4 vCPUs (AMD EPYC).", "r²SCAN single point, 3 runs (30 atoms): from 7 s (32 k-points, spin-polarised) to 15 s (36 k-points, spin-polarised) on 16 vCPUs, summing to 32 s.", "r²SCAN relaxation, 2 runs (30 atoms): 9 s (24 k-points, 7 steps) and 10 s (36 k-points, 5 steps) on 16 vCPUs (AMD EPYC).", "r²SCAN single point with band energies (30 atoms, 36 k-points, bands at 88 k-points): 11 s on 16 vCPUs (AMD EPYC).", "r²SCAN single point with band energies (30 atoms, 36 k-points, bands at 5 k-points): 11 s on 4 vCPUs (AMD EPYC).", "Together these used 18 vCPU-minutes."]}}